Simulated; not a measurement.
{"formula": "CoCrN2", "space_group": "I-42d", "property": "band gap", "method": {"name": "HSE06, without phonons or spin–orbit coupling", "program": "dft", "known_error": "In our tests HSE06 and r²SCAN disagreed on which magnets are half-metals, as on Co₂MnSi and Co₂FeSi, and we have no test of one spin's gap against measurement."}, "notes": ["HSE06 exaggerates a metal's splitting of the spins, and can make a half-metal of one that really has no such gap, or no moments.", "The calculation keeps the crystal's symmetry, so it could miss a gap that needs orbitals or charges to order, or atoms to pair.", "The remaining notes are on the crystal's structure and ground state.", "r²SCAN can give a metal moments that are too large, or that the real one lacks, and can choose the wrong order.", "r²SCAN puts the magnetic metals Cr, Fe and Co too low in energy beside many of their compounds, so this crystal's energy above the hull may be too high."], "caution": "The crystal's structure or ground state is in some doubt; see the notes after the results.", "structure": {"cell": {"a": 4.368, "c": 8.703}, "sites": [["Co", "4a", 0, 0, 0], ["Cr", "4b", 0, 0, 0.5], ["N", "8d", 0.2703, 0.25, 0.125]], "relaxed_in": "r²SCAN", "starting_structure": "a calculated one from the Alexandria database"}, "values": {"band_gap_eV": 0.0, "gap_of_one_spin_eV": 1.78}, "ground_state": {"method": "r²SCAN", "program": "dft", "energy_above_hull_meV_per_atom": 78, "band_gap_eV": 0.0, "magnetic_order": "ferrimagnetic"}, "notes_on_the_results": {"notes": ["The valence and conduction bands overlap, by at least 0.31 eV.", "It is a half-metal in HSE06: the majority spin has a gap of 1.78 eV, with the Fermi level about 0.3 eV above the gap's lower edge.", "In r²SCAN it isn't a half-metal.", "The remaining notes are on the crystal's structure and ground state.", "The ground state's bands, in r²SCAN, touch or overlap only slightly, and that functional can close a real gap."]}, "run_times": {"this_property": ["HSE06 single point with band energies, 2 runs (8 atoms, 6×6×6 k-mesh, bands at 4 k-points, spin-polarised): 47 to 48 s each on 16 vCPUs (AMD EPYC).", "PBEsol+U single point, 4 runs (8 atoms, 32 k-points, spin-polarised): 6 to 9 s each on 4 vCPUs (AMD EPYC), summing to 29 s.", "PBEsol+U search for the lowest filling of the orbitals (8 atoms, 32 k-points, spin-polarised, light settings): 9 s on 4 vCPUs (AMD EPYC).", "Together these used 28 vCPU-minutes."]}}